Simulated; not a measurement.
{"formula": "Y6SiAs2Te3", "space_group": "C2/m", "property": "electric field gradients and quadrupole couplings", "method": {"name": "r²SCAN+rVV10", "program": "dft", "known_error": "In our tests on 74 crystals, 83 quadrupole couplings of various elements lay typically 10% from the measured ones, and within 25% four times in five, though small ones can be far off."}, "notes": ["The gradients are for atoms at rest. Vzz is the tensor's principal value of largest size. A coupling is the size of eQVzz/h, for the isotope's tabulated quadrupole moment Q (Stone, IAEA, INDC(NDS)-0833, 2021). A site's number counts its element's sites in the structure's order.", "Spin–orbit coupling is left out, which can move the gradients at and beside Te. In our tests it moved some heavy elements' by next to nothing, and Bi's in Bi₂Se₃ by over half."], "caution": "Some of these results are doubtful; see the notes after them.", "values": {"sites": {"Y1": {"Vzz_1e21_V_per_m2": -2.44, "asymmetry": 0.15}, "Y2": {"Vzz_1e21_V_per_m2": 0.25, "asymmetry": 0.28}, "Y3": {"Vzz_1e21_V_per_m2": 2.3, "asymmetry": 0.35}, "Si": {"Vzz_1e21_V_per_m2": 0.3, "asymmetry": 0.04}, "As": {"Vzz_1e21_V_per_m2": 0.79, "asymmetry": 0.34, "Vzz_axis": "at 57° to its shortest bond (to Y)", "isotope": "75As", "quadrupole_coupling_size_MHz": 5.91, "highest_NQR_line_MHz": 3.01}, "Te1": {"Vzz_1e21_V_per_m2": 2.17, "asymmetry": 0.04}, "Te2": {"Vzz_1e21_V_per_m2": 2.1, "asymmetry": 0.04}}}, "structure": {"cell": {"a": 18.566, "b": 4.194, "c": 8.546, "beta": 104.73}, "sites": [["Y", "4i", 0.1576, 0, 0.0976], ["Y", "4i", 0.1731, 0, 0.5666], ["Y", "4i", 0.4947, 0, 0.7705], ["Si", "2a", 0, 0, 0], ["As", "4i", 0.3329, 0, 0.6656], ["Te", "2c", 0, 0, 0.5], ["Te", "4i", 0.3317, 0, 0.1671]], "relaxed_in": "r²SCAN+rVV10", "starting_structure": "a calculated one from the Alexandria database"}, "ground_state": {"method": "r²SCAN+rVV10", "program": "dft", "energy_above_hull_meV_per_atom": 3, "magnetic_order": "none"}, "notes_on_the_results": {"notes": ["At As, a coarser mesh of k-points changes the gradient by 7%.", "By Löwdin's projections, As's p orbital along the axis of Vzz holds 1.37 electrons, and the two across it 1.36 each on average. These counts move charge from anions to cations, so they compare only between sites with like neighbours, and to about 0.03 electron. In our tests an imbalance of under 0.2 electron followed the gradient poorly.", "At Y1, Y2, Y3, Si, Te1 and Te2, a coarser mesh of k-points may change the gradient by up to a quarter, or by 0.04 × 10²¹ V/m² where it is small."]}, "run_times": {"this_property": ["r²SCAN+rVV10 single point with electric field gradients, 2 runs (12 atoms): 15 s (288 k-points) and 28 s (600 k-points) on 16 vCPUs (AMD EPYC).", "r²SCAN+rVV10 single point (12 atoms, 288 k-points): 41 s on 16 vCPUs (AMD EPYC).", "Together these used 22 vCPU-minutes."]}}